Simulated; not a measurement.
{"fragment": "CH2CH2OH", "formula": "C2H5O", "covered_by": "dmbd*, 2 in the cell, or 1.3 a nm²", "abbreviations": {"dmbd": "2,3-dimethylbutadiene, C6H10"}, "face": "Ru(0001)", "about": "Part of a network of reactions for the thermal atomic layer deposition of Ru on itself. The slab was cut from the crystal at rev-vdW-DF2's lattice (a = 2.711, c = 4.276 Å), and is 6.4 Å thick, with its lowest 50% of atoms held. In rev-vdW-DF2's tests of this slab with Cl, CO and an adatom, a finer k-mesh than the energies' moved an energy of adsorption by up to 0.01 eV (0.5%), a wider cell (where the site was the same) by 0.01 eV (0.6%), and more held layers by 0.07 eV (3.3%), where the percentages are of those energies' mean size.", "method": "Plane-wave PAW DFT in our DFT code. rev-vdW-DF2 made the structures and vibrations, from starts that learned potentials proposed, and r²SCAN+rVV10, optB88-vdW and RPBE are single points on those structures. optB88-vdW is close kin to rev-vdW-DF2, so their agreement shows little. RPBE has no dispersion, so it binds large fragments too weakly, to the slab and to each other. A star marks what is adsorbed. Energies are electronic, with no zero-point energy unless they say so. PET-MAD ran with D3 dispersion. The slab is Ru100, with its lowest 50 atoms held, in a cell of 1.59 nm² by 25 Å, with a dipole correction. Its k-mesh is 2×2 shifted for structures and 3×3 shifted for energies, which are extrapolated from a Gaussian smearing of 0.2 eV. Each energy had a search for lower electronic states. rev-vdW-DF2's also tested for a magnet, and the other methods have spin only where it found one. In a bond or a structure the slab's atoms are marked (s) and the layer's (l), and z is from the slab's highest atom under the layer alone. Atoms count as bonded within 1.22 times the sum of their covalent radii plus 0.1 Å, and hollows of different stacking aren't told apart. Wavenumbers are with the slab held still, so by the reduced mass the stretch of a bond to one of its atoms is too low, by up to about half where that atom is much the lighter. The layer is held still too, so the stretch of a heavy atom's bond to one of its light atoms can be several times too low. The layer's copies are spectators, and whatever the equation names is added to them. Every structure has that same count, which stay whole on the slab but are arranged anew, and its energy is taken against the layer alone, as its own search arranged it, which needn't be the lowest way. What is added can squeeze the spectators into the rest of a small cell, which can cost more than on a wide face at this coverage. Only a metal atom that is added, bare or in a complex, may bond to spectators, and not if one of its ligands is their like. Any other bond to one counts as another species, and so as another step. Whether such a layer would form, or last at a process's temperature, isn't tested here.", "the_layer_alone_in_rev-vdW-DF2": {"copies_by_their_bonds": {"C to 1 Ru (×2); C to 2 Ru; C to 3 Ru; H to 1 Ru (×2)": 1, "C to 1 Ru (×3); C to 3 Ru": 1}}, "known_errors": ["Against 9 binding energies of H, O and small molecules on Ru, Rh and Ir, derived from measurements, the mean absolute error was 0.33 eV (29% of the mean size) in rev-vdW-DF2, 0.49 (43%) in r²SCAN+rVV10, 0.33 (29%) in optB88-vdW and 0.29 (25%) in RPBE. In rev-vdW-DF2, all of them were too strong. RPBE's error is mostly that of NH₃ and two alkanes, which it binds too weakly or not at all. In rev-vdW-DF2, 7 differences between them of over 0.2 eV (0.61 on average) were 25% off, and 100% had the right sign. So rev-vdW-DF2 missed our pass mark (0.2 eV and 25%, with differences under 50% off and 85% right in sign). Trends between faces are barely tested. No measured case had a halogen, a precursor or a large ligand, or was on Mo or a compound.", "That check is of clean faces. Among spectators only two values were checked, water's binding among O on Ru and CO's barrier to burning among O on Rh (with 0.44 of a layer, against the measured 0.5), and the mean absolute error was 0.18 eV (20% of the mean size) in rev-vdW-DF2, 0.33 (37%) in r²SCAN+rVV10, 0.18 (21%) in optB88-vdW and 0.27 (30%) in RPBE. These are too few for a pass.", "A lower arrangement may exist. A fragment that is no step's reactant has seldom had such a start.", "Of 161 random states and tops on covered faces, a search twice as long from another seed found one lower by over 0.1 eV for 29 (18%), by 1.12 eV at most, and only a higher one for 25. It found one for 1 of the 2 that had none.", "In 14 random cases with no spin in the narrower cells, VASP's r²SCAN+rVV10 gave the saddles' heights over their two ends within 0.008 eV of this program's on average (1.0% of their mean size), and 0.04 eV at worst."], "search": "The learned potential PET-MAD relaxed 73 starts, and then 32 changes to the lowest. Some were set aside, as it broke up (4 starts); a spectator broke up (4 starts). Another learned potential relaxed the lowest again. DFT relaxed 4 of the proposed structures.", "reaction": "2 CH4(g) + H2O(g) → CH2CH2OH* + 2.5 H2(g)", "its_energy_eV": {"covered": {"rev-vdW-DF2": 1.41, "r²SCAN+rVV10": 1.45, "optB88-vdW": 1.35, "RPBE": 2.72, "range": "1.37 eV, 79% of their mean size (0.10 eV without RPBE)", "signs": "agree"}, "clean": {"rev-vdW-DF2": 1.19, "r²SCAN+rVV10": 1.17, "optB88-vdW": 1.22, "RPBE": 2.5}}, "rise_from_the_clean_face_eV": {"rev-vdW-DF2": 0.22, "r²SCAN+rVV10": 0.28, "optB88-vdW": 0.13, "RPBE": 0.21, "range": "0.15 eV, 71% of their mean size (0.15 eV without RPBE)", "signs": "agree"}, "in_rev-vdW-DF2": {"bonded": "C to 1 Ru; O to 1 Ru", "bonded_on_the_clean_face": "C to 2 Ru; H to 1 Ru; O to 1 Ru", "bonds_to_the_slab_Å": {"C1–Ru(s)": [2.17], "O7–Ru(s)": [2.24]}, "own_bonds_Å": {"C1–H2": 1.1, "C1–H3": 1.1, "C1–C4": 1.5, "C4–H5": 1.11, "C4–H6": 1.11, "C4–O7": 1.46, "O7–H8": 0.98}, "bader_charge_e": -0.29, "bader_charges_e": {"C1": -0.17, "H2": -0.01, "H3": -0.02, "C4": 0.42, "H5": 0.0, "H6": -0.0, "O7": -1.05, "H8": 0.55}, "work_function_eV": {"the_layer_alone": 4.05, "with_it": 3.82}, "wavenumbers_cm-1": "73 96 135 224 268 382 431 508 624 843 906 1004 1041 1096 1198 1222 1349 1378 1431 2802 2881 2901 2951 3504", "to_the_nearest_spectators_Å": ["H2–H(l) 2.25", "H2–H(l) 2.99"], "structure_Å": "C1 0.00 0.00 2.10; H2 -0.88 0.54 2.49; H3 0.90 0.52 2.46; C4 -0.04 -1.39 2.66; H5 0.06 -1.41 3.76; H6 -0.98 -1.92 2.37; O7 1.10 -2.15 2.14; H8 0.95 -3.11 2.30; Ru(s) -0.14 0.16 -0.06; Ru(s) 1.23 -2.16 -0.10; H(l) -1.18 2.65 1.76; H(l) -3.83 0.14 2.72"}, "notes": ["Some of the clean face's values are from a cell of another width."], "run_times": ["a search for a fragment's layers with the learned potential PET-MAD (212 atoms): 4,407 s on 16 vCPUs (AMD EPYC).", "anneals by molecular dynamics, and relaxations with a learned potential, and not DFT (132 atoms): 113 s on one shared H100.", "relaxations with a learned potential, and not DFT, 2 runs (132 to 140 atoms): 1 to 2 s each on one shared H100.", "rev-vdW-DF2 relaxation of a slab in our DFT code, 8 runs (132 to 140 atoms): 158 to 839 s each on 16 vCPUs (AMD EPYC, Intel Xeon).", "a run of our DFT code that needed more memory (132 atoms): 815 s on 16 vCPUs (AMD EPYC).", "rev-vdW-DF2 single point on a slab in our DFT code, with a search for lower electronic states (132 atoms): 463 s on 32 vCPUs (AMD EPYC).", "a search for a fragment's poses with the learned potential PET-MAD (108 atoms): 520 s on 16 vCPUs (Intel Xeon).", "a search for a fragment's poses among spectators with the learned potential PET-MAD (140 atoms): 467 s on 16 vCPUs (Intel Xeon).", "r²SCAN+rVV10 single point on a slab in our DFT code, with a search for lower electronic states, 2 runs (132 to 140 atoms): 349 to 581 s each on 16 vCPUs (AMD EPYC, Intel Xeon).", "optB88-vdW single point on a slab in our DFT code, with a search for lower electronic states, 2 runs (132 to 140 atoms): 102 to 147 s each on 16 vCPUs (AMD EPYC).", "RPBE single point on a slab in our DFT code, with a search for lower electronic states, 2 runs (132 to 140 atoms): 103 to 285 s each on 16 vCPUs (AMD EPYC, Intel Xeon).", "rev-vdW-DF2 single point on a slab in our DFT code, with a search for lower electronic states, 2 runs (132 to 140 atoms): 83 to 1,187 s each on 16 vCPUs (AMD EPYC).", "rev-vdW-DF2 force constants of an adsorbate by finite differences in our DFT code, 2 runs (140 atoms): 1,765 to 2,550 s each on 16 vCPUs (Intel Xeon)."]}